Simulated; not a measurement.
{"formula": "V7Fe6", "space_group": "R-3m", "property": "orbital make-up of the electronic states", "method": {"name": "r²SCAN, with Löwdin's projections of the states", "program": "our DFT code", "known_error": "In our tests on 61 crystals, our DFT code and VASP agreed within 0.05 eV on a centre and 1 point on a share nine times in ten, but another choice of orbitals often changes a share by 10 to 60% of itself, and typically moves a centre by 0.1 eV, or by 0.3 for an early metal's d and 0.7 for a metal's p."}, "notes": ["Our DFT code projects the states on free atoms' orbitals, made orthogonal by Löwdin's method, and our own script averages over energy, so counts and shares are approximate.", "A shell's centre is the mean energy of the middle 80% of its filled states, over all its element's atoms, and its marks are the means around their 10% and 90% points. Its count includes its share of the bonds, so a formally empty shell has one too.", "Energies are from the Fermi level, and states are counted down to −12 eV, or −17 for V 3d. A shell may have gaps between its marks, so its centre is a mean and needn't be a level. Weight in a distant band can pull a mark far out, and the centre too.", "Densities of states are of both spins, and are converged to about 5%, except beside narrow peaks and in dips. Those at the Fermi level are averaged over about 0.1 eV, so beside a steep edge they take in its tail.", "The rest of the states lies in shells that aren't named, such as most elements' outer s, or in no orbital, as between the atoms. Most metals' empty p shells aren't projected on, so their neighbours' counts and shares take in part of that weight.", "The remaining notes are on the crystal's structure and ground state.", "r²SCAN puts the magnetic metals Cr, Fe and Co too low in energy beside many of their compounds, so one that has been made can seem unstable, most of all where that element is among its competing phases.", "r²SCAN can give a metal moments that are too large, or that the real one lacks, and can choose the wrong order."], "caution": "The crystal's structure or ground state is in some doubt; see the notes after the results.", "structure": {"cell": {"a": 4.685, "c": 25.287}, "sites": [["V", "3a", 0, 0, 0], ["V", "6c", 0, 0, 0.1665], ["V", "6c", 0, 0, 0.3508], ["V", "6c", 0, 0, 0.4547], ["Fe", "18h", 0.1637, 0.8363, 0.7443]], "relaxed_in": "r²SCAN", "starting_structure": "a guess, made by putting other elements into another crystal's structure, and relaxing or resizing it with learned potentials"}, "values": {"filled_shells": {"V 3d": {"electrons_per_atom": 3.9, "centre_eV": -1.81, "lower_mark_eV": -3.9, "upper_mark_eV": -0.4}, "Fe 3d": {"electrons_per_atom": 6.8, "centre_eV": -2.62, "lower_mark_eV": -4.4, "upper_mark_eV": -1.0}}, "states_at_the_fermi_level_per_eV_per_atom": 0.85, "mean_states_per_eV_per_atom_in_ranges_from_the_fermi_level": {"−1.5 to 0 eV": 1.13, "−0.3 to 0 eV": 0.79, "0 to 0.3 eV": 0.96, "0 to 1.5 eV": 1.21}, "shares_at_the_fermi_level_percent": {"V 3d": 61, "Fe 3d": 29, "the rest": 10}, "states_at_the_fermi_level_per_eV_per_atom_of_its_element": {"V 3d": 0.96, "Fe 3d": 0.53}}, "ground_state": {"method": "r²SCAN", "program": "our DFT code", "energy_above_hull_meV_per_atom": 107, "magnetic_order": "ferrimagnetic", "kind_of_order_is_decided_in_this_method": false}, "notes_on_the_results": {"notes": ["Within 1.5 eV of the Fermi level the density of states, per eV and atom and averaged over about 0.1 eV, is highest (1.78) at the lower end of that range. Within 1.5 eV of the Fermi level it is lowest (0.73) at −0.10 eV.", "The remaining notes are on the crystal's structure and ground state.", "The magnetic order is undecided, since the lowest states are too close to rank with confidence."]}, "run_times": {"this_property": ["Our DFT code, r²SCAN single point with density of states (13 atoms, 9×9×9 k-mesh, 16×16×16 k-mesh for the density of states, spin-polarised): 91 s on 16 vCPUs (AMD EPYC)."]}}